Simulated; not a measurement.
{"film": "amorphous In–Ga–Zn oxide (In:Ga:Zn = 1:1:4)", "defect": "one F in place of an O", "series": "F atoms in place of O in amorphous In–Ga–Zn oxide (In:Ga:Zn = 1:1:4), from site to site", "method": "Plane-wave PAW DFT in our DFT code, at the one k-point (¼, ¼, ¼) and at the film's own fixed lattice. r²SCAN found the structures, with the middle of a smooth cutoff at 330 eV in the searches and then at 540 eV. HSE06, DD-PBE0 and HISS are single points at those structures, at 510 eV. DD-PBE0 has 1/ε∞ = 0.272 of exact exchange, by the film's calculated ε∞, and HISS is a double range-separated hybrid. An even number of electrons was relaxed without spin, and then tested for a lower magnetic state in r²SCAN, but not in the hybrids. \"HSE06, relaxed\" is no single point, but has each structure converged again in HSE06. At each charge DFT relaxed starting structures about the site. Where a first round of those gave a form of the wanted sort, with an even number of electrons, a learned potential proposed more. The lowest form of that sort was taken, which needn't be the lowest in the cell. Where hops were searched, it then settled, step by step, into any lower minimum that it reaches with its charge kept, either over less than 0.2 eV or, if that minimum is no hop away, by a way no higher than its lowest hop. The film wasn't annealed about it. At +1 it's the ion F⁻ at the chosen O's site, or within 2.5 Å of it. At −1, r²SCAN searched for a form that traps two further electrons on metals, of which one lies within 4.2 Å of that site or of the ion. Where there is none, or the level (+1/−1) lies over the conduction edge, it's a shallow donor as far as this search shows, and any such trap is at most metastable. Its starts had the ion at or beside its site, so that form and level are for an ion that has had no time to diffuse away. Parting into a neutral vacancy and a distant ion is often lower, and is estimated apart, where both were calculated. That adds the vacancy's formation energy to that of the added ion that is its cell's lowest in r²SCAN, with no interaction or barrier. Charge 0 wasn't searched, since all three traps of one electron that we tested gave it to the band in a larger cell. A formation energy has the Fermi level at the same method's conduction edge, counts F from ½F₂ and O from ½O₂ at rest, and has Kumagai and Oba's correction for a charge's images. A level (q/q′) is the Fermi level at which those charges' lowest forms tie. Unless they say otherwise, levels are counted from the same method's conduction edge in the perfect cell, with its atoms at rest, so a positive one is in the band. The valence edge is that cell's highest filled level, and a level under it means that the holes would rather be in the band. Two charges' forms may lie at different places, and what is calculated from both then includes the energy of that move. The edges are from a 2×2×2 mesh through Γ. Electrons that spread over more than a quarter of the atoms are the band's, and give no value. Atoms' charges and spins, lengths and harmonic wavenumbers are r²SCAN's, the last with all but the defect's own atoms held. A free energy adds the ideal gases, those atoms' modes and an O₂'s spin states, less the chosen O's three modes for each O of the film that those atoms include or replace, and no other change in the film's vibrations or edges. To see whether the glass itself had relaxed, each of r²SCAN's forms was undone and relaxed, which can miss a gain. A form one hop away wasn't, and may include one. It's the end of a hop that was recorded, and others may end lower. In, Ga and Zn count as bonded to O, F or N within 2.65, 2.35 and 2.5 Å, and to Cl within 0.35 more. Two anions are bonded within 2.1 Å, or 2.3 with Cl. A metal's count of O leaves out an added O₂. Its bond to O is broken or made if it passes that length by 0.15 Å on both sides. Coordinates are in Å from the middle of the defect's anions, or from the O that has most of a lone hole, as are a form's distances to the chosen site and to other forms. The film's change leaves out any atom that is added or taken out, with its bonds.", "film's_making": "The film is modelled by 6 cubic, periodic and stoichiometric cells of 156 atoms, with no surface and no hydrogen of their own. A learned potential cooled each from a melt, at 10 K/ps from 1,900 to 700 K, at no pressure. 2 more of this film's cells were dropped for beginning to crystallise. r²SCAN relaxed the cells to zero pressure, though a cube keeps a shear stress of about 1 GPa, and aged them: it put a vacancy (neutral, and +2) or a proton at each O, or a hydride beside each metal atom, relaxed, undid that and relaxed again, and kept any form that was over 0.04 eV lower with no O–O or metal–metal bond. A wider search can still find lower ones. A sputtered or ALD film isn't made so, and its structure may differ.", "known_errors": "At 30 sites of ten such defects in three compositions, r²SCAN's search was repeated with up to twice the starts and other random shakes. Of their 55 forms, 51 kept their energy within 0.05 eV. The other four differed by 0.3 to 0.5 eV (20 to 35% of r²SCAN's mean gap), two each way, so a search can miss a lower form. The two that fell were among the five traps beside F or Cl, so the level (+1/−1) may well be too high, there by 0.15 eV. In cells four times as large, relaxed again in r²SCAN at the lower cutoff and with no new search, 55 formation energies moved by 0.13 eV, and 39 levels by 0.12 (root mean squares; both about 9% of that gap). Those of charged added O, of two holes and of two trapped electrons moved by up to 0.5. At the same structures, 16 r²SCAN levels differed in VASP by 0.04 eV, and 47 formation energies by 0.08 (root mean squares; 3 and 6% of that gap). From each method's conduction edge, 27 two-electron levels of added O, and of N, F or Cl in an O's place, lay on average 0.60 eV higher in r²SCAN than in the RPA with G₀W₀'s edge, and 0.42 higher in HSE06 (20 and 14% of G₀W₀'s gap). DD-PBE0's and HISS's differed from the RPA's by 2 and 4% of it (root mean squares).", "lab_check": "No energy or level of this defect in an amorphous film was compared with a measurement, so those and their trends with composition are unchecked. In crystals, the enthalpies of making ZnF₂ and GaF₃ from their metals' oxides and F₂, with O₂ given off, were compared with measured ones, at 298 K and with r²SCAN's harmonic modes. HSE06's were 2.5% off (0.05 eV for each F; a root mean square), within our bar of 0.2 eV, r²SCAN's and DD-PBE0's 3%, and HISS's 6%. In crystalline In₂O₃ and ZnO, r²SCAN's search found no form that traps further electrons. That agrees with measured films of In₂O₃ and (Mg,Zn)O, in which F is a shallow donor, though most of their F gives no carrier. HSE06's gap of amorphous InGaZnO₄ is 21% under measured ones, and DD-PBE0's and HISS's are 8 to 9% over.", "cell": {"atoms": "In12 Ga12 Zn48 O84", "side_Å": 12.46, "film's_density_g/cm³": 5.7}, "site": "cell 3, site 145 (GaZn2), an O that was chosen at random, apart from its cell's others", "that_O_in_the_perfect_film": {"its_metals_(and_how_many_O_each_has)": "Ga at 1.82 Å (4 O), Zn at 1.90 Å (4 O), Zn at 1.94 Å (4 O)", "Bader_charge_e": -1.29, "electron's_potential_energy_over_the_mean_at_O_eV": -0.02, "atoms_within_3.5_Å_of_it_xyz": "O 0.00 0.00 0.00; Ga -1.81 -0.22 -0.03; Zn 0.75 0.76 -1.57; Zn 0.62 0.94 1.58; O -2.58 1.41 -0.42; O -2.32 -1.30 -1.43; O -2.40 -0.99 1.56; O -1.06 1.96 2.09; O 0.36 -0.22 3.25; O 2.27 1.93 -1.37; O 2.12 2.04 1.47; Ga -1.78 2.77 0.58; O 1.86 -0.43 -2.79; Zn -1.20 -2.94 -1.16; Zn -1.64 -0.30 -2.95; Zn -1.65 0.24 2.99; O -0.36 1.15 -3.20"}, "cell's_gap_eV": {"r²SCAN": 1.22, "HSE06": 2.38, "DD-PBE0": 3.29, "HISS": 3.27, "HSE06, relaxed": 2.44}, "calculated_static_permittivity_in_the_correction": 12.2, "charges": [{"charge": "+1", "starting_structures": "26", "it_is": "a fluoride ion", "its_anions": [{"atom": "F", "its_metals_(and_how_many_O_each_has)": "Ga at 1.98 Å (4 O), Zn at 2.07 Å (3 O), Zn at 2.44 Å (4 O)", "Bader_charge_e": -0.79}], "from_the_chosen_site_Å": 0.91, "film's_change": {"furthest_move": "O by 1.45 Å", "move_over_0.5_Å": "5 O, 3 Zn and 1 Ga", "bonds_broken": "3 Zn–O", "bonds_made": "1 Ga–O and 4 Zn–O"}, "atoms_within_3.5_Å_xyz": "F 0.00 0.00 0.00; Ga -1.91 -0.34 -0.39; Zn 0.19 1.41 1.51; Zn -0.08 1.48 -1.94; O -1.82 1.46 -0.98; O -1.40 -2.27 0.02; O -0.23 0.16 2.96; O 1.62 -2.27 1.25; Zn 1.34 -0.95 2.64; Zn 2.79 -1.45 -0.09; O 1.54 2.57 1.02; O 0.95 0.05 -3.04; O -3.03 -0.47 1.09; O -1.53 2.32 1.74; Zn 0.18 -3.36 0.64; O 1.60 2.41 -1.84; O 3.41 0.30 -0.51", "its_own_atoms'_wavenumbers_cm⁻¹": [341, 292, 194], "formation_energy_eV": {"r²SCAN": -0.85, "HSE06": -0.58, "DD-PBE0": -0.2, "HISS": -0.19, "HSE06, relaxed": -0.55}, "of_which_the_images'_correction_in_r²SCAN_eV": 0.06, "to_add_for_a_free_energy_eV": {"against": "1 bar of F₂ and 0.2 bar of O₂"}}, {"charge": "−1", "starting_structures": "34, of which 23 shared their charge with a band, or had no bond to hold it", "it_is": "a fluoride ion, with two electrons trapped near it", "its_anions": [{"atom": "F", "its_metals_(and_how_many_O_each_has)": "Zn at 1.95 Å (3 O), Zn at 2.00 Å (3 O)", "Bader_charge_e": -0.79}], "trapped_electrons": {"of_the_highest_filled_level": "Zn with 3 O has 11% (and gains 0.37 e), Ga with 3 O has 10% (and gains 0.53 e), Zn with 3 O has 10% (and gains 0.31 e)", "closest_of_those_metals": "Zn–Ga at 2.49 Å, against 2.93 in the perfect film"}, "from_the_chosen_site_Å": 0.28, "film's_change": {"furthest_move": "O by 1.87 Å", "move_over_0.5_Å": "1 O and 1 Ga", "bonds_broken": "2 Zn–O", "bonds_made": "1 Zn–O"}, "atoms_within_3.5_Å_xyz": "F 0.00 0.00 0.00; Zn 0.51 0.72 -1.73; Zn 0.49 0.94 1.70; Ga -2.43 -0.57 -0.51; O -2.57 1.28 -0.64; O -1.23 1.88 1.98; O -2.58 -1.10 1.31; O 2.03 1.86 -1.47; O 1.97 1.99 1.38; O 0.14 -0.32 3.16; Ga -1.93 2.63 0.44; Zn -1.91 0.11 2.69; Zn -1.40 -2.69 -1.39; O 1.64 -0.52 -2.88; Zn -1.72 -0.54 -2.90", "its_own_atoms'_wavenumbers_cm⁻¹": [399, 262, 143], "trapped_electrons'_Kohn–Sham_level_from_the_conduction_edge_eV": {"r²SCAN": -0.72, "HSE06": -1.53, "DD-PBE0": -2.38, "HISS": -2.21, "HSE06, relaxed": -1.5}, "formation_energy_eV": {"r²SCAN": 0.53, "HSE06": 0.35, "DD-PBE0": -0.03, "HISS": 0.1, "HSE06, relaxed": 0.32}, "of_which_the_images'_correction_in_r²SCAN_eV": 0.1, "to_add_for_a_free_energy_eV": {"against": "1 bar of F₂ and 0.2 bar of O₂", "100 °C": -0.08}}], "between_the_charges'_forms_in_r²SCAN_Å": {"+1 and −1": 0.8}, "levels_from_the_conduction_edge_eV": {"(+1/−1)": {"r²SCAN": 0.69, "HSE06": 0.47, "DD-PBE0": 0.09, "HISS": 0.15, "HSE06, relaxed": 0.44}}, "stablest_of_these_charges_at_the_conduction_edge,_before_any_hop": {"r²SCAN": "+1", "HSE06": "+1", "DD-PBE0": "+1", "HISS": "+1", "HSE06, relaxed": "+1"}, "those_methods_agree_on_it": true, "formation_energy_of_this_site's_bare_vacancy,_before_any_settling_elsewhere,_by_charge_eV": {"+2": {"r²SCAN": 3.9, "HSE06": 4.26, "DD-PBE0": 5.06, "HISS": 5.24, "HSE06, relaxed": 4.32}, "0": {"r²SCAN": 3.75, "HSE06": 3.62, "DD-PBE0": 3.69, "HISS": 4.15, "HSE06, relaxed": 3.61}}, "energy_of_filling_it_from_½F₂,_with_electrons_at_the_conduction_edge_eV": {"from charge 0 to +1": {"r²SCAN": -4.6, "HSE06": -4.2, "DD-PBE0": -3.89, "HISS": -4.34, "HSE06, relaxed": -4.16}, "from charge +2 to +1": {"r²SCAN": -4.75, "HSE06": -4.84, "DD-PBE0": -5.26, "HISS": -5.43, "HSE06, relaxed": -4.87}}, "if_it_parts_into_that_vacancy_and_a_distant_ion": {"added_ions_compared_in_this_cell": 2, "formation_energy_of_the_lowest_at_−1_eV": {"r²SCAN": -3.05, "HSE06": -3.09, "DD-PBE0": -3.51, "HISS": -3.74, "HSE06, relaxed": -3.11}, "its_sum_with_the_neutral_vacancy's_eV": {"r²SCAN": 0.7, "HSE06": 0.53, "DD-PBE0": 0.17, "HISS": 0.41, "HSE06, relaxed": 0.5}, "that_sum_over_the_searched_form_at_−1_eV": {"r²SCAN": 0.17, "HSE06": 0.18, "DD-PBE0": 0.2, "HISS": 0.31, "HSE06, relaxed": 0.18}, "level_(+1/−1)_with_that_sum,_from_the_conduction_edge_eV": {"r²SCAN": 0.77, "HSE06": 0.56, "DD-PBE0": 0.19, "HISS": 0.3, "HSE06, relaxed": 0.53}}, "notes": ["At charge +1, this is the form into which it settled while its hops were searched, 0.12 eV under the first search's lowest in r²SCAN. ", "In r²SCAN, HSE06, DD-PBE0, HISS and relaxed HSE06 it's a shallow donor here, unless the ion can leave its site behind, and this form at −1 is at most metastable."], "note_on_the_runs": "A run of rough relaxations has up to four, with the time of all and the steps of the longest.", "run_times": ["rough r²SCAN relaxations of a search, in our DFT code, 28 runs (156 atoms): 75 to 1,845 s each on 4 vCPUs (AMD EPYC, Intel Xeon).", "relaxations with a learned potential, and not DFT (156 atoms): 6 s on one shared H100.", "r²SCAN relaxation and single point, in our DFT code, 3 runs (156 atoms): 301 to 485 s each on 8 vCPUs (Intel Xeon).", "single points in HSE06, DD-PBE0, HISS, with the search for lower states, in our DFT code, 2 runs (156 atoms): 38 to 39 s each on one H100.", "HSE06 relaxation and single point, in our DFT code, 2 runs (156 atoms): 21 to 36 s each on one H100.", "r²SCAN force constants by finite differences, in our DFT code, 4 runs (156 atoms): 180 to 240 s each on 8 vCPUs (AMD EPYC, Intel Xeon).", "the molecule F₂ in each method, with its modes, in our DFT code (2 atoms): 183 s on 8 vCPUs (AMD EPYC).", "the molecule O₂ in each method, in our DFT code (2 atoms): 50 s on one H200.", "single points in HSE06, DD-PBE0, HISS, with the search for lower states, in our DFT code (156 atoms): 1,256 s on 16 vCPUs (Intel Xeon).", "HSE06 relaxation and single point, in our DFT code (156 atoms): 727 s on 16 vCPUs (Intel Xeon).", "rough r²SCAN relaxations of a search, in our DFT code (156 atoms): 44 s on 8 vCPUs (AMD EPYC).", "r²SCAN relaxation and single point, in our DFT code (156 atoms): 13 s on one H200.", "single points in HSE06, DD-PBE0, HISS, with the search for lower states, in our DFT code (156 atoms): 42 s on one H200.", "HSE06 relaxation and single point, in our DFT code (156 atoms): 19 s on one H200.", "single points in r²SCAN, HSE06, DD-PBE0, HISS, with the search for lower states, in our DFT code (156 atoms): 111 s on one H200.", "single points in HSE06, with the search for lower states, in our DFT code (156 atoms): 31 s on one H200."]}